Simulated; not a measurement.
{"formula": "CsCuUSe3", "space_group": "Cmcm", "property": "Raman spectrum", "method": {"name": "harmonic modes at Γ, from force constants by displacements in r²SCAN+rVV10", "program": "The DFT code, with our own scripts for the modes and their symmetries", "known_error": "In our tests on 11 magnets with a gap, ten of them with a U, half of 62 measured Raman lines were met within 1.2%, and nine in ten within 3.8%."}, "notes": ["Only a few kinds of bond are examined in naming a mode's motion, so it may also stretch others.", "Scattering by magnons is left out.", "The vibrations are calculated without spin–orbit coupling, which can shift them with such heavy atoms.", "The remaining notes are on the crystal's structure and ground state.", "A partly filled 5f shell has several states in r²SCAN, and a calculation can end in one that is up to 0.1 eV per atom above the lowest, with another gap and another ranking of the magnetic orders.", "The ground state's moments on uranium are the spins alone, without the orbital moments that spin–orbit coupling brings. The real moments on uranium, and their order, may be quite different, or they may vanish.", "r²SCAN puts the filled 5f levels of uranium too high and the empty ones too low, so the real gap may be much wider than r²SCAN's.", "With spin–orbit coupling a gap in r²SCAN+rVV10 is usually too narrow, so it needn't be nearer the real one than the gap without.", "r²SCAN+rVV10 can choose the wrong magnetic order, or give one to a crystal that really has none."], "caution": "Some of these results are doubtful; see the notes after them.", "structure": {"cell": {"a": 4.11, "b": 15.735, "c": 10.737}, "sites": [["Cs", "4c", 0, 0.259, 0.25], ["Cu", "4c", 0, 0.5358, 0.25], ["U", "4a", 0, 0, 0], ["Se", "4c", 0, 0.9456, 0.25], ["Se", "8f", 0, 0.3808, 0.5603]], "relaxed_in": "r²SCAN+rVV10", "starting_structure": "a measured one from the Crystallography Open Database"}, "values": {"lines_allowed_by_symmetry": 15, "strongest_line_cm-1": null, "strongest_line_percent_of_area": null, "strongest_line_efficiency_1e-9_per_cm_per_sr": null, "total_efficiency_1e-9_per_cm_per_sr": null, "lines": [{"frequency_cm-1": 48, "symmetry": "B1g", "kinetic_energy_and_motion": "Cs 82%"}, {"frequency_cm-1": 56, "symmetry": "B3g", "kinetic_energy_and_motion": "Cs 99%"}, {"frequency_cm-1": 57, "symmetry": "Ag", "kinetic_energy_and_motion": "Cs 40%, Se 33%, Cu 27%"}, {"frequency_cm-1": 72, "symmetry": "B1g", "kinetic_energy_and_motion": "Cu 57%, Se 27%, Cs 16%"}, {"frequency_cm-1": 74, "symmetry": "Ag", "kinetic_energy_and_motion": "Cs 58%, Se 23%, Cu 19%"}, {"frequency_cm-1": 85, "symmetry": "B3g", "kinetic_energy_and_motion": "Se 59%, Cu 40%"}, {"frequency_cm-1": 112, "symmetry": "B2g", "kinetic_energy_and_motion": "Se 100%"}, {"frequency_cm-1": 118, "symmetry": "B1g", "kinetic_energy_and_motion": "Se 96%"}, {"frequency_cm-1": 146, "symmetry": "B1g", "kinetic_energy_and_motion": "Se 67%, Cu 33%; stretches Cu–Se"}, {"frequency_cm-1": 146, "symmetry": "B3g", "kinetic_energy_and_motion": "Se 92%"}, {"frequency_cm-1": 152, "symmetry": "Ag", "kinetic_energy_and_motion": "Se 94%"}, {"frequency_cm-1": 160, "symmetry": "Ag", "kinetic_energy_and_motion": "Se 70%, Cu 30%; stretches Cu–Se"}, {"frequency_cm-1": 182, "symmetry": "Ag", "kinetic_energy_and_motion": "Se 80%, Cu 20%; stretches Cu–Se"}, {"frequency_cm-1": 193, "symmetry": "B3g", "kinetic_energy_and_motion": "Se 53%, Cu 47%; stretches Cu–Se"}, {"frequency_cm-1": 204, "symmetry": "B3g", "kinetic_energy_and_motion": "Se 95%"}], "optical_modes_by_where_symmetry_allows_them": {"Raman": "5Ag + 4B1g + B2g + 5B3g", "infrared": "6B1u + 6B2u + 4B3u", "neither Raman nor infrared": "2Au"}}, "ground_state": {"method": "r²SCAN+rVV10", "program": "dft", "energy_above_hull_meV_per_atom": 0, "magnetic_order": "ferromagnetic", "kind_of_order_is_decided_in_this_method": false}, "notes_on_the_results": {"notes": ["The lines' areas aren't calculated. The DFT code gives a magnet's only in a GGA, and in PBEsol without a U this one has no gap, or almost none.", "Its harmonic spectrum, by frozen waves, isn't settled, since shifts of the atoms by about 0.003 Å changed the energy or the moments by more than harmonic forces allow. So its stability isn't known, and the same may have spoilt the numbers here.", "The remaining notes are on the crystal's structure and ground state.", "The magnetic order is undecided, since the lowest states are too close to rank with confidence."]}, "run_times": {"this_property": ["r²SCAN+rVV10 finite-difference Γ-point phonons with their ground state, 2 runs (12 atoms, spin-polarised): 28 min (120 k-points) and 36 min (450 k-points) on 16 vCPUs.", "PBEsol single point (12 atoms, 48 k-points, spin-polarised): 33 s on 4 vCPUs (Intel Xeon).", "Together these used 17 vCPU-hours."]}}